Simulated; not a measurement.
{"formula": "HgAs", "space_group": "R-3m", "property": "refractive index and optical absorption", "method": {"name": "r²SCAN+rVV10 by independent particles, moved to HSE06's gap, without excitons, local fields, phonons or spin–orbit coupling", "program": "dft", "known_error": "In our tests on 54 crystals with direct gaps over 1.2 eV, it missed the refractive index measured below the gap by 3% on average, while Abbe numbers were about a quarter too high, and absorption near the edge was often only half the measured."}, "notes": ["Local fields would lower the index and the absorption most for light polarised perpendicular to its layers. In our tests on four layered semiconductors, that index less the one within the layers was 0.2 to 0.6 too high, so a large birefringence may be half the real one, and a small one many times too small or of the wrong sign.", "Coordinates of k are in the reciprocal axes of the conventional cell.", "The remaining notes are on the crystal's structure and ground state.", "With spin–orbit coupling a gap in r²SCAN+rVV10 is usually too narrow, so it needn't be nearer the real one than the gap without."], "caution": "Some of these results are doubtful; see the notes after them.", "values": {"refractive_index_at_long_wavelengths": 4.05, "electronic_permittivity": 16.4, "refractive_index_at_589_nm": 4.16, "refractive_index_at_589_nm_by_polarisation": {"across c": 4.24, "along c": 4.17}, "birefringence_at_long_wavelengths": 0.074, "birefringence_at_589_nm": 0.079, "abbe_number": null, "onset_of_direct_absorption_at_1_per_μm_eV": 0.91, "onset_above_band_gap_eV": 0.64, "onset_of_direct_absorption_at_10_per_μm_eV": 1.5, "direct_absorption_at_589_nm_per_μm": 40, "efficiency_of_an_ideal_solar_cell_0.5_μm_thick_by_direct_absorption_percent": 2.7}, "structure": {"cell": {"a": 3.531, "c": 29.965}, "sites": [["Hg", "6c", 0, 0, 0.1217], ["As", "6c", 0, 0, 0.3564]], "relaxed_in": "r²SCAN+rVV10", "starting_structure": "a calculated one from the Alexandria database"}, "ground_state": {"method": "r²SCAN+rVV10", "program": "dft", "energy_above_hull_meV_per_atom": 39, "magnetic_order": "none"}, "notes_on_the_results": {"notes": ["Every transition is moved up by 0.05 eV, which makes the least direct gap 0.91 eV, as in HSE06. The band gap in HSE06 is 0.27 eV, and without phonons nothing is absorbed between the two.", "The transition across r²SCAN+rVV10's least direct gap, at a point near k = (0.48, 0, 0.54), is allowed: its Kane energy 2|p|²/m is 1.77 eV, as a mean over polarisations (2.4 across c and 0.44 along c).", "The polarisations' onsets lie close together: their spread, from where one reaches 1 per μm to where all do, is 0.05 eV.", "Up to 8 eV, the mean ε₂, smoothed by 0.1 eV, has peaks of 19 at 1.9 eV, 19 at 2.9 eV and 17 at 3.7 eV.", "Light of 589 nm lies above the direct gap, so the index there is the real part of a complex one, which we haven't tested and which can change fast with the wavelength. The mean index doesn't rise from 656 nm to 486, where it is 4.86 and 4.08, so it has no Abbe number.", "Sunlight (AM1.5G) offers 69.0 mA/cm² above the band gap of 0.27 eV, of which a film 500 nm thick on a mirror, with no reflection at its front, absorbs 51.8 by direct transitions. With only the radiative loss of a perfect absorber with that gap, a film's efficiency would be 2.7%.", "Spin–orbit coupling, which is left out, narrows the least direct gap by 0.06 eV, and may move the onsets by as much. A solar cell's efficiency could be far from this one.", "The onsets share the error of HSE06's gap. In our tests on 27 semiconductors to which it gave under 1 eV, HSE06 missed the measured gap by 0.2 eV on average.", "The remaining notes are on the crystal's structure and ground state.", "The crystal's relaxation began in space group C2/m with 4 atoms in the primitive cell, and ended within 0.03 Å of the higher symmetry of space group R-3m.", "Started from a learned potential's guess instead, DFT relaxes the crystal into another form, with space group R-3m and 26.46 Å³ per atom, which is 10 meV per atom lower.", "Another structure of this formula, one from Alexandria in space group P-3m1, lies 6 meV per atom below the crystal.", "In r²SCAN+rVV10, a gap as narrow as this crystal's is often half the real one, or less."]}, "run_times": {"this_property": ["HSE06 single point with band energies, 4 runs (4 atoms, 192 k-points): from 26 s (bands at 15 k-points) to 43 s (bands at 14 k-points) on 16 vCPUs (Intel Xeon), summing to 2.4 min.", "r²SCAN+rVV10 single point with independent-particle optics (4 atoms, 300 k-points, 150-point k-mesh for the optics, 56 bands, k·p interpolation between the k-points): 49 s on 4 vCPUs (Intel Xeon).", "r²SCAN+rVV10 single point with independent-particle optics (4 atoms, 300 k-points, 1 k-point for the optics, 7 empty bands): 23 s on 4 vCPUs (Intel Xeon).", "Together these used 43 vCPU-minutes."]}}